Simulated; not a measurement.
{"material": "Zr3In", "space_group": "Pm-3m (221)", "method": "Plane-wave PAW DFT in our DFT code, on a perfect, fully ordered crystal, which may really be disordered, or stable only at another pressure or temperature. The main method, r²SCAN, relaxed it at 0 K within its space group, and searched its primitive cell for a lower electronic or magnetic state. Its Fermi surface is in r²SCAN, PBEsol, LAK (the meta-GGA of Lebeda, Aschebrock and Kümmel), HSE06 and r²SCAN with spin–orbit coupling, all from that structure and any moments, with no further search. Spin–orbit coupling is left out unless it's named. The interpolated bands were cut into sheets at a row of energies, for a thermal mean at 295 K, and Chambers's formula was summed over the electrons' semiclassical orbits on them, without magnetic breakdown. Except in any section on phonons, the scattering isn't calculated. Every state is assumed to have either the same mean free path λ or the same relaxation time, whose size then cancels from the weak-field Hall coefficient. In r²SCAN with spin–orbit coupling the sheets are the program's coarser ones, since the run with the usual ones failed. The Hall tensors for assumed scattering in r²SCAN with spin–orbit coupling, at 295 K, and any bands' parts of them, come instead from further runs, in which our own code summed the weak-field limit of Chambers's formula over the sheets' triangles, with no orbits. Those sheets were cut at the usual accuracy, though in r²SCAN with spin–orbit coupling without the program's optional refinement.", "definitions": "The Hall tensor R is that of E = (R B) × J, and is negative for electrons. Its mean is a third of its trace. The Hall density is 1/|eR|, from that mean, and counts the carriers only for a single round pocket. ρλ is the resistivity times an equal path, and its mean is that of the mean conductivity. The Hall mobility is the size of the mean R over the mean resistivity, so in an anisotropic metal it mixes directions. It's left out where the anisotropy is extreme, or puts it above the mobility for every choice of axes. The ballistic conductance is per area of the named plane. x lies along a, y in the plane of a and b, and z at right angles to both.", "tests": "Our tests, as shares of a Hall tensor's largest component (or of 0.5e-10 m³/C, if that is more), for assumed scattering: in the main method, finer meshes and sheets moved about 4,000 metals' tensors at 0 K by a median 0.3%, about one in 100 by over 10%, and the worst by 56%. Our own sum over the triangles stands in for the orbits where the usual sheets failed, where ρλ differs over tenfold between directions, or where the tensors at 0 and 295 K lie very far apart. In PBEsol, VASP with BoltzTraP2 repeated 131 cells of up to 8 atoms within a median 2.5% for equal paths and 5% for equal times, though a tenth were over about 20% off, and the worst 73%. The finer settings moved the mean transverse magnetoresistance at 100 T nm by a median 0.3% of itself and up to 20%, where it's over 0.001%. HSE06's k-mesh is twice as coarse as the others', and neither it nor the phonons' meshes were tested.", "lab_check": "Our Hall coefficients missed their lab check, which was fixed beforehand for equal paths. In 15 nonmagnetic compounds at room temperature, two of them silicides and none an aluminide, the main method's differed from the measured ones by a median 59%, with one sign wrong, and 5 of 14 elements' signs were wrong too. For equal times the compounds' differed by 57%, with no sign wrong. With the phonons' own scattering they differed by 39%, with no sign wrong, in the 14 that gave a value. Most of the measurements are of films or were read off figures, and three doubtful ones were left out. Other studies of three of our worst misses, which we looked for only afterwards, differ from those used by up to tenfold and lie nearer to ours, so these figures may overstate our errors up to twofold.", "series": ["The In–Zr system: Hall coefficients", "Crystals in Pm-3m with 1 In and 3 X in the primitive cell: Hall coefficients"], "doubts": ["Some of these results are doubtful; see the notes after them."], "with_the_phonons'_scattering": {"method": "The linearised Boltzmann equation was solved at 295 K, at each functional's own 0 K lattice and without spin–orbit coupling, with harmonic phonons and their couplings from density-functional perturbation theory. It leaves out thermal expansion, anharmonicity, defects and all other scattering. The mean free path is ρλ over the resistivity, averaged over three axes.", "by_method": {"r²SCAN": {"Hall_coefficient_1e-10_m3_C": 2.67, "resistivity_uohm_cm": 33.6, "mean_free_path_nm": 4.43, "Hall_mobility_cm2_V_s": 7.9, "cell_lengths_A": [4.466, 4.466, 4.466]}, "PBEsol": {"Hall_coefficient_1e-10_m3_C": 1.25, "resistivity_uohm_cm": 28.5, "mean_free_path_nm": 5.13, "Hall_mobility_cm2_V_s": 4.4, "cell_lengths_A": [4.41, 4.41, 4.41]}, "RPBE": {"Hall_coefficient_1e-10_m3_C": 1.71, "resistivity_uohm_cm": 33.1, "mean_free_path_nm": 4.62, "Hall_mobility_cm2_V_s": 5.2, "cell_lengths_A": [4.509, 4.509, 4.509]}}, "the_resistivity's_lab_check": "This method missed its lab check. At room temperature the main method differed from the measured phonon-limited resistivities of 10 compounds by a factor of 1.6 on average (7 too low). Studies of one compound can differ by 70%. It differed from 16 less certain values, most of which include defects' resistance, by a factor of 1.9 on average (15 too low)."}, "Hall_coefficient_at_295_K_for_assumed_scattering_1e-10_m3_C": {"r²SCAN": {"equal_mean_free_paths": 3.67, "equal_relaxation_times": 2.87}, "PBEsol": {"equal_mean_free_paths": 2.9, "equal_relaxation_times": 1.91}, "LAK": {"equal_mean_free_paths": 3.69, "equal_relaxation_times": 3.12}, "HSE06": {"equal_mean_free_paths": 4.11, "equal_relaxation_times": 3.73}, "r²SCAN with spin–orbit coupling": {"equal_mean_free_paths": 3.68, "equal_relaxation_times": 2.91}}, "its_mean_for_equal_paths": {"sign": "All 5 methods with a value have it positive, though they share that assumption.", "range_across_methods_1e-10_m3_C": 1.21, "as_percent_of_their_mean_size": 34.0}, "from_that_mean": {"r²SCAN": {"sign": "as of holes", "Hall_density_1e22_per_cm3": 1.7, "Hall_density_per_atom": 0.379, "Hall_mobility_for_each_nm_of_path_cm2_V_s": 2.46}, "PBEsol": {"sign": "as of holes", "Hall_density_1e22_per_cm3": 2.15, "Hall_density_per_atom": 0.479, "Hall_mobility_for_each_nm_of_path_cm2_V_s": 1.94}, "LAK": {"sign": "as of holes", "Hall_density_1e22_per_cm3": 1.69, "Hall_density_per_atom": 0.377, "Hall_mobility_for_each_nm_of_path_cm2_V_s": 2.48}, "HSE06": {"sign": "as of holes", "Hall_density_1e22_per_cm3": 1.52, "Hall_density_per_atom": 0.338, "Hall_mobility_for_each_nm_of_path_cm2_V_s": 2.76}, "r²SCAN with spin–orbit coupling": {"sign": "as of holes", "Hall_density_1e22_per_cm3": 1.7, "Hall_density_per_atom": 0.378, "Hall_mobility_for_each_nm_of_path_cm2_V_s": 2.47}}, "by_band_in_r²SCAN_for_equal_paths": {"about": "The bands near the Fermi level, upwards in energy, but for those with next to no part. Two that a screw axis sticks together on a face of the zone count as one.", "bands": [{"percent_of_the_conductivity": 1.8, "part_of_the_mean_Hall_coefficient_1e-10_m3_C": 0.973}, {"percent_of_the_conductivity": 98.1, "part_of_the_mean_Hall_coefficient_1e-10_m3_C": 2.81}, {"percent_of_the_conductivity": 0.1, "part_of_the_mean_Hall_coefficient_1e-10_m3_C": -0.112}]}, "magnetoresistance": {"about": "The rise of the resistivity in a field, in % and to no finer than 0.001, for equal paths. It depends only on the field times the path. A mean is over fields and currents along x, y and z. These values have no lab check.", "transverse_mean": {"r²SCAN": {"100 T nm": 1.6, "1000 T nm": 31.0}, "PBEsol": {"100 T nm": 1.6, "1000 T nm": 31.0}, "LAK": {"100 T nm": 1.5, "1000 T nm": 33.0}, "HSE06": {"100 T nm": 1.6, "1000 T nm": 34.0}, "r²SCAN with spin–orbit coupling": {"100 T nm": 1.5, "1000 T nm": 31.0}}, "longitudinal_mean": {"r²SCAN": {"100 T nm": 0.79, "1000 T nm": 11.0}, "PBEsol": {"100 T nm": 0.85, "1000 T nm": 11.0}, "LAK": {"100 T nm": 0.77, "1000 T nm": 13.0}, "HSE06": {"100 T nm": 0.73, "1000 T nm": 13.0}, "r²SCAN with spin–orbit coupling": {"100 T nm": 0.77, "1000 T nm": 11.0}}}, "Fermi_surface": {"r²SCAN": {"rho_lambda_1e-16_ohm_m2": 14.9, "mean_speed_1e5_m_s": 4.26, "ballistic_conductance_1e15_S_m2": {"(001)": 0.502, "(110)": 0.508, "(111)": 0.489}}, "PBEsol": {"rho_lambda_1e-16_ohm_m2": 15.0, "mean_speed_1e5_m_s": 4.14, "ballistic_conductance_1e15_S_m2": {"(001)": 0.498, "(110)": 0.506, "(111)": 0.487}}, "LAK": {"rho_lambda_1e-16_ohm_m2": 14.9, "mean_speed_1e5_m_s": 4.16, "ballistic_conductance_1e15_S_m2": {"(001)": 0.502, "(110)": 0.506, "(111)": 0.489}}, "HSE06": {"rho_lambda_1e-16_ohm_m2": 14.9, "mean_speed_1e5_m_s": 4.76, "ballistic_conductance_1e15_S_m2": {"(001)": 0.505, "(110)": 0.507, "(111)": 0.491}}, "r²SCAN with spin–orbit coupling": {"rho_lambda_1e-16_ohm_m2": 14.9, "mean_speed_1e5_m_s": 4.23, "ballistic_conductance_1e15_S_m2": {"(001)": 0.502, "(110)": 0.508, "(111)": 0.49}}}, "at_0_K": {"Hall_coefficient_1e-10_m3_C": {"r²SCAN": {"equal_mean_free_paths": 3.95, "equal_relaxation_times": 3.15}}, "largest_change_of_a_component_with_finer_meshes_and_sheets_in_r²SCAN": {"equal_mean_free_paths": {"1e-10_m3_C": 0.019, "percent_of_the_largest_component": 0.5}, "equal_relaxation_times": {"1e-10_m3_C": 0.009, "percent_of_the_largest_component": 0.3}}}, "copper_calculated_likewise": {"Hall_coefficient_at_295_K_1e-10_m3_C": {"with_the_phonons'_scattering": {"r²SCAN": -0.399, "PBEsol": -0.389, "RPBE": -0.477}, "equal_mean_free_paths": {"r²SCAN": -0.357, "PBEsol": -0.358, "LAK": -0.35, "HSE06": -0.375}, "equal_relaxation_times": {"r²SCAN": -0.452, "PBEsol": -0.453, "LAK": -0.444, "HSE06": -0.472}}, "transverse_magnetoresistance_at_100_T_nm_percent": {"r²SCAN": 0.027, "PBEsol": 0.027, "LAK": 0.027, "HSE06": 0.028}}, "structure_in_r²SCAN": {"conventional_cell": {"lengths_A": [4.4662, 4.4662, 4.4662], "angles_deg": [90.0, 90.0, 90.0]}, "primitive_vectors_A": [[4.4662, 0.0, 0.0], [0.0, 4.4662, 0.0], [0.0, 0.0, 4.4662]], "fractional_sites": [["Zr", 0.0, 0.5, 0.5], ["Zr", 0.5, 0.0, 0.5], ["Zr", 0.5, 0.5, 0.0], ["In", 0.0, 0.0, 0.0]]}, "notes_on_the_results": {"doubts": ["In HSE06 the program warned of a possible lower state, with a gap or unpaired spins, though true metals can get that warning too. None was searched for."]}, "run_times": ["r²SCAN relaxation of the crystal, with a search for lower electronic states, in our DFT code (4 atoms): 106 s on 32 vCPUs (Intel Xeon).", "r²SCAN Fermi sheets at 295 K, with their orbits in a magnetic field, in our DFT code (4 atoms): 132 s on 16 vCPUs (AMD EPYC 9R45).", "r²SCAN Fermi sheets at 0 K, with their orbits in a magnetic field, in our DFT code, 2 runs (4 atoms): 10 to 18 s each on 16 vCPUs (AMD EPYC).", "PBEsol Fermi sheets at 295 K, with their orbits in a magnetic field, in our DFT code (4 atoms): 82 s on 16 vCPUs (AMD EPYC 9R45).", "LAK Fermi sheets at 295 K, with their orbits in a magnetic field, in our DFT code (4 atoms): 174 s on 16 vCPUs (Intel Xeon).", "HSE06 Fermi sheets at 295 K, with their orbits in a magnetic field, in our DFT code (4 atoms): 142 s on 16 vCPUs (AMD EPYC).", "r²SCAN with spin–orbit coupling Fermi sheets at 295 K, with their orbits in a magnetic field, in our DFT code, in which at least one calculation stopped for want of memory: 36 s on 16 vCPUs (AMD EPYC).", "r²SCAN with spin–orbit coupling Fermi sheets at 295 K, with their orbits in a magnetic field, in our DFT code (4 atoms): 16 s on 16 vCPUs (AMD EPYC 9R45).", "r²SCAN phonons and their Hall coefficient, in our DFT code (4 atoms): 179 s on 32 vCPUs (AMD EPYC).", "PBEsol relaxation of the crystal, with a search for lower electronic states, in our DFT code (4 atoms): 26 s on 32 vCPUs (AMD EPYC 9755).", "PBEsol phonons and their Hall coefficient, in our DFT code (4 atoms): 127 s on 32 vCPUs (AMD EPYC).", "RPBE relaxation of the crystal, with a search for lower electronic states, in our DFT code (4 atoms): 19 s on 32 vCPUs (AMD EPYC).", "RPBE phonons and their Hall coefficient, in our DFT code (4 atoms): 137 s on 32 vCPUs (AMD EPYC).", "r²SCAN with spin–orbit coupling Fermi sheets at 295 K, for the sum over their triangles, in our DFT code (4 atoms): 83 s on 16 vCPUs (Intel Xeon)."]}